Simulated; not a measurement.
{"formula": "Sr2Cu3ZnGa4", "space_group": "P-4m2", "property": "plasma frequency and Fermi velocity", "method": {"name": "r²SCAN", "program": "Our DFT code and BoltzTraP2 26.3.1", "known_error": "In our tests on 28 metals, its plasma frequencies missed the measured ones by 13% in the median and were mostly too high, most of all in the magnets Fe and FeSn, at 1.7 and 2.6 times the measured."}, "notes": ["BoltzTraP2 interpolated the bands from 1768 irreducible k-points. The sums over the Fermi surface are at 300 K, without spin–orbit coupling. The plasma frequency is Drude's, unscreened. All electrons are taken to have one mean free path λ, which isn't calculated. Correlations that make electrons heavier are left out."], "values": {"plasma_frequency_eV": 5.49, "rms_fermi_velocity_1e5_m_per_s": 7.03, "resistivity_times_mean_free_path_1e-16_ohm_m2": 11.9, "lowest_plasma_frequency_eV": 4.26, "highest_plasma_frequency_eV": 6.01, "resistivity_times_mean_free_path_along_best_axis_1e-16_ohm_m2": 9.74, "resistivity_times_mean_free_path_along_worst_axis_1e-16_ohm_m2": 21.2}, "structure": {"cell": {"a": 4.284, "c": 10.371}, "sites": [["Sr", "2g", 0, 0.5, 0.2502], ["Cu", "1a", 0, 0, 0], ["Cu", "2g", 0, 0.5, 0.6258], ["Zn", "1b", 0.5, 0.5, 0], ["Ga", "1c", 0.5, 0.5, 0.5], ["Ga", "1d", 0, 0, 0.5], ["Ga", "2g", 0, 0.5, 0.8703]], "relaxed_in": "r²SCAN", "starting_structure": "a calculated one from the Alexandria database"}, "ground_state": {"method": "r²SCAN", "program": "our DFT code", "energy_above_hull_meV_per_atom": 58, "magnetic_order": "none"}, "repeats": [{"of": "a sum over the Fermi surface", "report": ["Fermi surface at 300 K, on the structure that our DFT code relaxed, by BoltzTraP2 on VASP's bands in r²SCAN without spin–orbit coupling.", "The plasma frequency is 6.04 eV in the ab plane and 4.36 along c, with a root mean square of 5.54. The root-mean-square velocity is 7.13 × 10⁵ m/s. On its own k-mesh and at 300 K, this sum has 0.44 states per eV and atom at the Fermi level.", "With one mean free path for all electrons, the resistivity times that path is 9.70 × 10⁻¹⁶ Ω m² in the ab plane and 20.9 along c, with a harmonic mean of 11.8.", "Each run chooses its own uniform k-mesh, which here has 64,800 points, so part of any difference from another run may be the mesh's."], "run_times": {"this_calculation": ["BoltzTraP2, band interpolation and Boltzmann transport, 5 runs (10 atoms, 7 bands): from 7 s (50 irreducible k-points) to 26 s (1,768 irreducible k-points) on 4 vCPUs (Intel Xeon), summing to 62 s.", "BoltzTraP2, band interpolation and Boltzmann transport (10 atoms, 7 bands, 4,720 irreducible k-points): 2.5 min on 32 vCPUs (AMD EPYC)."]}}], "notes_on_the_results": {"notes": ["The plasma frequency is 6.01 eV in the ab plane and 4.26 along c, with a root mean square of 5.49. On their own k-mesh, these sums have 0.44 states per eV and atom at the Fermi level.", "The resistivity times λ is 9.74 × 10⁻¹⁶ Ω m² in the ab plane and 21.2 along c, with a harmonic mean of 11.9."]}, "run_times": {"this_property": ["Our DFT code, r²SCAN single point with band energies (10 atoms, 256 k-points, bands at 50 k-points): 30 s on 4 vCPUs (AMD EPYC).", "Our DFT code, r²SCAN single point with band energies, 9 runs (10 atoms, 256 k-points): from 17 s (bands at 126 k-points) to 43 s (bands at 884 k-points) on 16 vCPUs (AMD EPYC), summing to 4.8 min.", "BoltzTraP2, band interpolation and Boltzmann transport, 5 runs (10 atoms): from 8 s (7 bands, 50 irreducible k-points) to 27 s (8 bands, 1,768 irreducible k-points) on 4 vCPUs (Intel Xeon), summing to 63 s.", "Together these used 83 vCPU-minutes."]}}